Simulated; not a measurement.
{"formula": "ZnIn2Se3S", "space_group": "P1", "property": "band gap's change with temperature", "method": {"name": "the non-adiabatic theory of Allen, Heine and Cardona, with r²SCAN's electrons and harmonic phonons from displaced atoms in a supercell, and a learned potential's thermal expansion", "program": "VASP 6.6.1, with our DFT code for the Born charges, the electronic permittivity and the expansion's effect on the gap; UPET 0.3.1 for the learned potentials; phonopy 4.13.0 to test the phonons; and our own scripts for the force constants, the longest polar waves, Fröhlich's estimate and the expansion", "known_error": "In our tests on tetrahedral group IV, III–V and II–VI semiconductors, 12 slopes near 300 K were typically 12% off measurement, mostly too gentle, and 15 zero-point shifts 40% off (most against the values in Miglio et al., arXiv:2011.12765), mostly too large in size, but other crystals may err far more: in LiH the method missed nearly all of the gap's measured fall from 0 to 300 K."}, "notes": ["Each shift, and each change of the cell, is from the static crystal, whose atoms are at rest. A band edge's shift is positive upward in energy. The edges' wave vectors are the ground state's, and a real or warm crystal may order its valleys otherwise. Excitons, spin–orbit coupling and the phonons' anharmonicity are left out.", "The thermal expansion is by the quasi-harmonic approximation to first order, in the learned potential PET-OMAD, on a structure that the potential relaxed and DFT didn't. Its strains are put on the cell that is given, and DFT gives their effect on the gap.", "Such potentials' expansions are typically 10 to 20% off measurement, and sometimes far more, and they often err on which axis expands more.", "The phonons were calculated in one supercell, of 56 atoms and with one wave vector for its electrons, and interpolated to a mesh of 18×18×16, with a correction for longer polar waves.", "The interpolation has the atoms' dipoles but not their quadrupoles, which overstates the piezoelectric coupling to sound, and can steepen the gap's fall by a few hundredths of a meV/K.", "The vibrations are calculated without rVV10, in the cell that was relaxed with it.", "Fröhlich's binding, αħω, is what the field of the polar phonons alone would give a carrier at its band edge, and is only for comparison. Its mass is the square of the mean of √m over directions and over the edge's bands, a polar phonon's energy from the edge.", "The gap at 300 K is the ground state's gap plus the shift, so it has that gap's error.", "The remaining notes are on the crystal's structure and ground state.", "The gap in r²SCAN+rVV10 is typically 20 to 30% too narrow, by our tests."], "structure": {"cell": {"a": 5.64, "b": 5.649, "c": 6.952, "alpha": 66.15, "beta": 66.18, "gamma": 89.61}, "sites": [["Zn", "1a", 0, 0, 0], ["In", "1a", 0.5071, 0.4895, 0.0034], ["In", "1a", 0.756, 0.2444, 0.5091], ["Se", "1a", 0.1366, 0.0735, 0.2685], ["Se", "1a", 0.3513, 0.8616, 0.7384], ["Se", "1a", 0.6067, 0.6475, 0.2692], ["S", "1a", 0.9011, 0.3707, 0.7541]], "relaxed_in": "r²SCAN+rVV10", "starting_structure": "a calculated one from the Open Quantum Materials Database"}, "values": {"slope_at_300_K_meV_per_K": -0.55, "zero_point_shift_meV": -75, "shift_at_300_K_meV": -202, "change_from_0_to_300_K_meV": -127, "band_gap_at_300_K_in_r²SCAN+rVV10_eV": 1.36, "by_vibrations_at_a_fixed_lattice": {"slope_at_300_K_meV_per_K": -0.53, "zero_point_shift_meV": -73, "shift_at_300_K_meV": -194}, "by_thermal_expansion": {"slope_at_300_K_meV_per_K": -0.03, "zero_point_shift_meV": -2, "shift_at_300_K_meV": -8}, "valence_edge_at_a_fixed_lattice": {"at": "Γ", "slope_at_300_K_meV_per_K": 0.25, "zero_point_shift_meV": 39, "shift_at_300_K_meV": 95}, "conduction_edge_at_a_fixed_lattice": {"at": "Γ", "slope_at_300_K_meV_per_K": -0.28, "zero_point_shift_meV": -34, "shift_at_300_K_meV": -99}, "frohlich_coupling": {"hole": 0.96, "electron": 0.47}, "frohlich_binding_meV": {"hole": 27, "electron": 13}, "frohlich_mass_m_e": {"hole": 0.67, "electron": 0.16}, "mean_electronic_permittivity": 6.6, "mean_static_permittivity": 9.9, "mean_polar_phonon_meV": 28, "mean_phonon_meV": 19, "rms_displacement_along_one_axis_pm": {"S": {"0 K": 5.3, "300 K": 11.1}, "Zn": {"0 K": 4.9, "300 K": 12.0}, "Se": {"0 K": 4.4, "300 K": 10.9}, "In": {"0 K": 4.2, "300 K": 11.4}}, "volume_change_in_a_learned_potential_percent": {"0 K": 0.32, "300 K": 0.7}, "axes_change_at_300_K_in_a_learned_potential_percent": {"a": 0.24, "b": -0.05, "c": 0.4}}, "ground_state": {"method": "r²SCAN+rVV10", "program": "our DFT code", "energy_above_hull_meV_per_atom": 10, "band_gap_eV": 1.56, "magnetic_order": "none"}, "notes_on_the_results": {"notes": ["A second learned potential, PET-MAD, gives its own expansion, likewise of a structure that it relaxed, which moves the gap by −4 meV at 0 K and −13 meV at 300 K, with a slope of −0.045 meV/K.", "Halving that mesh moves the shifts at 0 and 300 K by 11 and 0 meV, and the slope by 0.05 meV/K.", "In VASP's runs for the vibrations, the gap between the wave vectors of the ground state's edges is 1.61 eV before any shift."]}, "run_times": {"this_property": ["Our DFT code, r²SCAN single point (7 atoms, 96 k-points): 13 s on 4 vCPUs (AMD EPYC).", "Our DFT code, r²SCAN DFPT permittivity and Born charges with their ground state (7 atoms, 96 k-points, 294-point k-mesh for the density and further k-points of its own for the field's response): 84 s on 16 vCPUs (AMD EPYC).", "The learned potential PET-OMAD, relaxation, and quasi-harmonic phonons in supercells (7-atom unit cell): 86 s on 4 vCPUs (AMD EPYC).", "Our DFT code, r²SCAN+rVV10 single point, 7 runs (7 atoms, 240 k-points): 13 to 16 s each on 16 vCPUs (AMD EPYC), summing to 1.7 min.", "Our DFT code, r²SCAN+rVV10 single point with band energies, 7 runs (7 atoms, 4×4×4 k-mesh, bands at 96 k-points): 9 to 26 s each on 16 vCPUs (AMD EPYC), summing to 1.7 min.", "The learned potential PET-MAD, relaxation, and quasi-harmonic phonons in supercells (7-atom unit cell): 1.7 min on 4 vCPUs (AMD EPYC)."]}}